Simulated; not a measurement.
{"formula": "Ba8RhPt2Au", "space_group": "P2/m", "property": "relaxed structure and formation energy", "method": {"name": "r²SCAN", "program": "our DFT code", "known_error": "On alloys and other crystals with few anions or none in our tests, it missed measured formation enthalpies by 0.05 eV per atom and volumes by 1.5% on average. Its competing phases and elements may have used any of our builds. Put on one zero, their energies agreed within 0.13 meV per atom in nine of ten, but about one magnetic run in fifty ended in another state."}, "notes": ["A learned potential took the relaxation's first steps, and DFT finished it. No distortion of lower symmetry was looked for, except any that an order of spins or orbitals brings, so the crystal may be unstable against one.", "The values with spin–orbit coupling rest on a further run, with no atom moved. All the others leave it out. In our tests on six compounds, our DFT code and VASP differed by 0.01 eV per atom on average in the coupling's effect on the formation energy.", "The hull is built from a list of measured and predicted phases of these elements, in the same method. Most of those were relaxed by a learned potential and then loosely by DFT, which in a few left the potential's cell as it was.", "In our tests the cohesive energies of 22 transition metals missed by 0.4 eV per atom on average, and a compound carries its elements' errors in proportion.", "The states at the Fermi level are averaged over about 0.1 eV.", "A label such as Ba1 counts that element's sites, in the structure's order.", "The formation energy is relative to bcc Ba, fcc Rh, fcc Pt and fcc Au.", "Our list of phases has no other structure of this formula, so none was compared."], "structure": {"cell": {"a": 7.524, "b": 9.318, "c": 7.563, "beta": 90.47}, "sites": [["Ba", "2m", 0.2845, 0, 0.698], ["Ba", "2n", 0.3012, 0.5, 0.6819], ["Ba", "4o", 0.2107, 0.2362, 0.1935], ["Rh", "1a", 0, 0, 0], ["Pt", "2l", 0.5, 0.2461, 0.5], ["Au", "1b", 0, 0.5, 0]], "relaxed_in": "r²SCAN", "before_relaxation": {"source": "a calculated one from the Alexandria database", "space_group": "P2/m", "cell": {"a": 7.502, "b": 9.409, "c": 7.659, "beta": 90.36}, "sites": [["Ba", "2m", 0.2693, 0, 0.6814], ["Ba", "2n", 0.2849, 0.5, 0.6674], ["Ba", "4o", 0.2272, 0.2369, 0.1787], ["Rh", "1a", 0, 0, 0], ["Pt", "2l", 0.5, 0.2463, 0.5], ["Au", "1b", 0, 0.5, 0]]}}, "values": {"formation_energy_eV_per_atom": -0.568, "energy_above_hull_meV_per_atom": 1, "cohesive_energy_eV_per_atom": 3.61, "band_gap_eV": 0.0, "states_at_fermi_level_per_eV_per_atom": 0.35, "unenhanced_sommerfeld_coefficient_mJ_per_K2_per_mol_of_atoms": 0.82, "density_g_per_cm3": 5.6, "volume_Å3_per_atom": 44.19, "magnetic_order": "none", "formation_energy_with_spin_orbit_eV_per_atom": -0.54, "band_gap_with_spin_orbit_eV": 0.0, "states_at_fermi_level_with_spin_orbit_per_eV_per_atom": 0.34, "dimensions_of_bonding": 3, "is_polar": false, "nearest_neighbours_Å": {"Ba–Rh": 3.08, "Ba–Pt": 3.12, "Ba–Au": 3.26}, "neighbours": {"Ba1": "1 Rh at 3.14 Å and 2 Pt at 3.19 Å", "Ba2": "2 Pt at 3.12 Å and 1 Au at 3.32 Å", "Ba3": "1 Rh at 3.08 Å, 1 Pt at 3.17 Å and 1 Au at 3.26 Å", "Rh": "6 Ba (4 at 3.08 and 2 at 3.14 Å) [octahedron]", "Pt": "6 Ba (2 at 3.12, 2 at 3.17 and 2 at 3.19 Å) [octahedron, angles 82 to 95°]", "Au": "6 Ba (4 at 3.26 and 2 at 3.32 Å) [octahedron, angles 82 to 98°]"}, "lowest_mixture_of_other_formulas": [{"formula": "Ba2Pt", "space_group": "R-3m", "share_of_atoms": 0.5, "formation_energy_eV_per_atom": -0.723, "structure_is_from": "Alexandria"}, {"formula": "Ba5RhAu2", "space_group": "Pbam", "share_of_atoms": 0.333, "formation_energy_eV_per_atom": -0.512, "structure_is_by_analogy": true}, {"formula": "Ba3Rh", "space_group": "C2/m", "share_of_atoms": 0.167, "formation_energy_eV_per_atom": -0.224, "structure_is_by_analogy": true}], "energy_above_that_mixture_meV_per_atom": 1}, "notes_on_the_results": {"notes": ["No lower state came from starting with parallel spins."]}, "run_times": {"relaxation_and_ground_state": ["The learned potential PET-MAD, first guess at the structure, which DFT may not use (12 atoms): 11 s on 4 vCPUs (AMD EPYC).", "Our DFT code, r²SCAN single point, 2 runs (12 atoms): 17 s (72 k-points, light settings) and 51 s (3×3×3 k-mesh, spin-polarised) on 4 vCPUs (AMD EPYC).", "Our DFT code, r²SCAN single point, 2 runs (12 atoms, 72 k-points, spin-polarised, light settings): 15 to 18 s each on 16 vCPUs (AMD EPYC).", "Our DFT code, r²SCAN relaxation, 3 runs (12 atoms): from 17 s (160 k-points, 2 steps) to 34 s (72 k-points, 7 steps) on 16 vCPUs (AMD EPYC), summing to 80 s.", "Our DFT code, r²SCAN single point with band energies (12 atoms, 96 k-points, bands at 161 k-points): 28 s on 16 vCPUs (AMD EPYC).", "Our DFT code, r²SCAN single point with density of states (12 atoms, 32 k-points, 256-point k-mesh for the density of states): 21 s on 16 vCPUs (AMD EPYC).", "Our DFT code, r²SCAN+SOC single point with density of states (12 atoms, 32 k-points, 256-point k-mesh for the density of states): 53 s on 16 vCPUs (AMD EPYC).", "Together these used 63 vCPU-minutes."]}}